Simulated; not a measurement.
{"formula": "Rh2S3", "space_group": "R-3", "property": "refractive index and optical absorption", "method": {"name": "r²SCAN by independent particles, moved to HSE06's gap, without excitons, local fields, phonons or spin–orbit coupling", "program": "dft"}, "notes": ["The onsets share the error of HSE06's gap. In our tests on 13 compounds of Ru, Rh or Os without moments, to which it gave under 2.3 eV, HSE06's gap was always wider than the measured one, by 0.35 eV on average."], "caution": "Some of these results are doubtful; see the notes after them.", "values": {"refractive_index_at_long_wavelengths": 4.52, "electronic_permittivity": 20.4, "refractive_index_at_589_nm": 3.95, "refractive_index_at_589_nm_by_polarisation": {"across c": 4.21, "along c": 3.4}, "birefringence_at_long_wavelengths": 0.036, "birefringence_at_589_nm": 0.813, "abbe_number": null, "onset_of_direct_absorption_at_1_per_μm_eV": 0.99, "onset_above_band_gap_eV": 0.26, "onset_of_direct_absorption_at_10_per_μm_eV": 1.28, "direct_absorption_at_589_nm_per_μm": 46, "efficiency_of_an_ideal_solar_cell_0.5_μm_thick_by_direct_absorption_percent": 20.2}, "structure": {"cell": {"a": 6.055, "c": 16.416}, "sites": [["Rh", "3a", 0, 0, 0], ["Rh", "3b", 0, 0, 0.5], ["Rh", "6c", 0, 0, 0.1819], ["S", "18f", 0.0127, 0.3138, 0.0921]], "relaxed_in": "r²SCAN", "starting_structure": "a calculated one from the Alexandria database"}, "ground_state": {"method": "r²SCAN", "program": "dft", "energy_above_hull_meV_per_atom": 72, "magnetic_order": "none"}, "notes_on_the_results": {"notes": ["The shift to HSE06's gap, of 0.68 eV, is probably set by d or f levels. It would then be false for the other transitions, and this spectrum far from the real one.", "Every transition is moved up by 0.68 eV, which makes the least direct gap 0.95 eV, as in HSE06. The band gap in HSE06 is 0.73 eV, and without phonons nothing is absorbed between the two.", "The transition across r²SCAN's least direct gap, at Γ, is forbidden or nearly so: its Kane energy 2|p|²/m is under 0.01 eV. The first transition at that point whose mean Kane energy is 1 eV or more lies 0.46 eV higher.", "The polarisations' onsets lie close together: their spread, from where one reaches 1 per μm to where all do, is 0.04 eV.", "Up to 8 eV, the mean ε₂, smoothed by 0.1 eV, has a peak of 27 at 1.6 eV.", "Light of 589 nm lies above the direct gap, so the index there is the real part of a complex one, which we haven't tested and which can change fast with the wavelength. The mean index doesn't rise from 656 nm to 486, where it is 3.96 and 3.82, so it has no Abbe number.", "Sunlight (AM1.5G) offers 58.8 mA/cm² above the band gap of 0.73 eV, of which a film 500 nm thick on a mirror, with no reflection at its front, absorbs 48.7 by direct transitions. With only the radiative loss of a perfect absorber with that gap, a film's efficiency would be 20.2%. That is as uncertain as the absorption near the edge.", "The shift exceeds the gap that it corrects, so the strength of the absorption near the edge is uncertain.", "The remaining notes are on the crystal's structure and ground state.", "The crystal lies 72 meV per atom above another structure of this formula, a measured one (COD 9007492) in space group Pbcn.", "In r²SCAN, a gap as narrow as this crystal's is often half the real one, or less."], "on_the_method": {"known_error": "In our test on pyrite, in which so large a shift was set by d levels, this method put the edge of absorption over 1 eV too high."}}, "run_times": {"this_property": ["HSE06 single point with band energies, 3 runs (10 atoms, 98 k-points): from 17 s (bands at 4 k-points) to 23 s (bands at 3 k-points) on 16 vCPUs (AMD EPYC), summing to 57 s.", "HSE06 single point (10 atoms, 98 k-points): 11 s on 16 vCPUs (AMD EPYC).", "r²SCAN single point with independent-particle optics (10 atoms, 6×6×6 k-mesh, 108 bands, k·p interpolation between the k-points): 62 s on 4 vCPUs (Intel Xeon).", "r²SCAN single point with independent-particle optics (10 atoms, 6×6×6 k-mesh, 1 k-point for the optics, 33 empty bands): 22 s on 4 vCPUs (Intel Xeon).", "Together these used 24 vCPU-minutes."]}}